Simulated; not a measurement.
{"formula": "FeSe4O10", "space_group": "Pnc2", "property": "effective masses", "method": {"name": "r²SCAN+U without spin–orbit coupling or phonons, as the bare bands' conductivity masses, averaged over each edge's carriers at 300 K", "program": "The DFT code and BoltzTraP2 26.3.1"}, "notes": ["A carrier's mass is the harmonic mean over directions.", "The distance to the next band is the least at one k-point, among the states within 0.1 eV of the edge.", "The moments are held in their order, which a real crystal may have lost at 300 K. Another order, even of nearly the same energy, can halve or double a heavy mass.", "These masses can depend strongly on the U, and with the same U two codes differed by a quarter in one of our tests. Real carriers in such a crystal may hop as small polarons, which are left out.", "The remaining notes are on the crystal's structure and ground state.", "In our tests on oxides, the gap in r²SCAN with a U missed measured ones by 0.5 eV on average, and was about as often too wide as too narrow.", "r²SCAN+U can choose the wrong magnetic order, or give one to a crystal that really has none."], "caution": "Some of these results are doubtful; see the notes after them.", "structure": {"cell": {"a": 5.878, "b": 6.921, "c": 10.375}, "sites": [["Fe", "2a", 0, 0, 0], ["Se", "4c", 0.2256, 0.1481, 0.2945], ["Se", "4c", 0.2822, 0.6427, 0.1142], ["O", "2a", 0, 0, 0.3688], ["O", "2b", 0.5, 0, 0.5281], ["O", "4c", 0.1226, 0.1762, 0.1446], ["O", "4c", 0.1642, 0.142, 0.8626], ["O", "4c", 0.2669, 0.6779, 0.5062], ["O", "4c", 0.4196, 0.7357, 0.2394]], "relaxed_in": "r²SCAN+U (U = 2.5 eV on Fe)", "starting_structure": "a calculated one from the Materials Project"}, "values": {"electron_mass_mₑ": 2.5, "electron_masses_by_direction_mₑ": {"along b": 1.3, "along a": 2.9, "along c": 16}, "electron_density_of_states_mass_mₑ": 5.4, "effective_density_of_conduction_states_at_300_K_per_cm3": 3.2e+20, "distance_to_the_next_conduction_band_of_its_spin_eV": 0.0, "hole_mass_mₑ": 5.7, "hole_masses_by_direction_mₑ": {"along a": 4.6, "along b": 6.3, "along c": 6.6}, "hole_density_of_states_mass_mₑ": 6.9, "effective_density_of_valence_states_at_300_K_per_cm3": 4.5e+20, "distance_to_the_next_valence_band_of_its_spin_eV": 0.0}, "ground_state": {"method": "r²SCAN+U", "program": "dft", "energy_above_hull_meV_per_atom": 98, "magnetic_order": "antiferromagnetic"}, "notes_on_the_results": {"notes": ["The gap of these bands, 0.21 eV, is well under HSE06's, 0.54, but HSE06 can overstate the gaps of such compounds, so either may be the nearer.", "The real crystal may be a metal, without these band edges.", "The magnetic cell is twice as large as the crystal's primitive cell. That folds the bands, so the next band can be the same one, brought from another wavevector."], "on_the_method": {"known_error": "We have no test on magnets or on bands as narrow as its holes', whose masses depend strongly on the functional and the U, and whose real carriers often hop as small polarons."}}, "run_times": {"this_property": ["r²SCAN+U single point with band energies, 10 runs (60 atoms, 54 k-points, spin-polarised): from 51 s (bands at 1 k-point) to 8.8 min (bands at 160 k-points) on 16 vCPUs (AMD EPYC), summing to 59 min.", "BoltzTraP2, band interpolation and Boltzmann transport (60 atoms, 20 bands, 551 irreducible k-points): 9 s on 4 vCPUs (AMD EPYC).", "Together these used 16 vCPU-hours."]}}